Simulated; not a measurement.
{"formula": "TlLaCr2O8", "space_group": "P4/nnc", "property": "spin–orbit splittings at the band edges", "method": {"name": "r²SCAN with spin–orbit coupling", "program": "dft", "known_error": "In our tests on 11 semiconductors with no atom heavier than tellurium, r²SCAN's split-off energies were typically 5% under the measured ones (in Carrier and Wei, arXiv:cond-mat/0403409), while its gaps are usually too narrow, and its spin splittings have had only one test against measurement (Sakano et al., arXiv:1205.3005)."}, "notes": ["The bands, and so the gap, were made self-consistent with spin–orbit coupling, with no atom moved.", "The crystal has an inversion, which with time reversal keeps every level twofold, so no band's spins are split.", "The remaining notes are on the crystal's structure and ground state.", "In a chromate or an alkali metal's vanadate, the gap in r²SCAN can be too wide, as four were by 15 to 23% in our tests."], "structure": {"origin_choice": 2, "cell": {"a": 6.32, "c": 9.207}, "sites": [["Tl", "2a", 0.25, 0.25, 0.25], ["La", "2b", 0.25, 0.25, 0.75], ["Cr", "4d", 0.25, 0.75, 0], ["O", "16k", 0.0666, 0.6466, 0.1043]], "relaxed_in": "r²SCAN", "starting_structure": "a guess, made by putting other elements into another crystal's structure, and relaxing or resizing it with learned potentials"}, "values": {"r²SCAN_gap_without_the_coupling_eV": 2.77, "r²SCAN_gap_with_the_coupling_eV": 2.77, "valence_top_at": "A", "conduction_bottom_at": "Γ", "valence_spin_splitting_meV": 0, "valence_spin_splitting_coefficient_α_eV_Å": 0, "conduction_spin_splitting_meV": 0, "conduction_spin_splitting_coefficient_α_eV_Å": 0}, "ground_state": {"method": "r²SCAN", "program": "dft", "energy_above_hull_meV_per_atom": 0, "magnetic_order": "none"}, "notes_on_the_results": {"notes": ["Without the coupling, neither edge is a threefold level that lies clear of the other bands, so no split-off energy is given."]}, "run_times": {"this_property": ["r²SCAN+SOC single point with band energies (24 atoms, 36 k-points, with a search for the band edges over many further k-points): 28 s on 16 vCPUs (Intel Xeon)."]}}